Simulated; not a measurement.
{"formula": "NbV5Ir2", "space_group": "P-4m2", "property": "Mössbauer parameters", "of": {"nucleus": "193Ir"}, "method": {"name": "r²SCAN", "program": "dft", "known_error": "These runs use's own PAW data, which differ from the ground state's."}, "notes": ["Spin–orbit coupling is left out, which can move the gradients at and beside Ir. In our tests it moved some heavy elements' by next to nothing, and Bi's in Bi₂Se₃ by over half.", "Where the asymmetry is near 1, the signs and Vzz's axis say little."], "values": {"sites": {"Ir": {"isomer_shift_mm_per_s": 2.25, "quadrupole_splitting_mm_per_s": 0.12, "Vzz_1e21_V_per_m2": 0.71, "asymmetry": 0.97}}}, "structure": {"cell": {"a": 4.822, "c": 4.849}, "sites": [["Nb", "1a", 0, 0, 0], ["V", "1d", 0, 0, 0.5], ["V", "4k", 0.2521, 0.5, 0.2533], ["Ir", "2g", 0, 0.5, 0.7437]], "relaxed_in": "r²SCAN", "starting_structure": "a calculated one from the Open Quantum Materials Database"}, "ground_state": {"method": "r²SCAN", "program": "dft", "energy_above_hull_meV_per_atom": 40, "magnetic_order": "none"}, "notes_on_the_results": {"notes": ["The parameters are for atoms at rest. Velocities are for the γ ray of 73 keV. The splitting has the sign of eQVzz, for the ground level's tabulated quadrupole moment Q of +751 mb (Stone, IAEA, INDC(NDS)-0833, 2021).", "At Ir the asymmetry is so near 1 that the quadrupole splitting and Vzz have no sign.", "By Löwdin's projections in the DFT code, Ir's d orbitals hold 7.86 electrons, and dxy + dx²−y² − (dxz + dyz)/2 − dz² is 0.00, with z along the axis of Vzz. These counts move charge from anions to cations, so they compare only between sites with like neighbours, and to about 0.03 electron. A positive imbalance makes Vzz more positive, but uneven p orbitals, which aren't counted, often outweigh it.", "The isomer shift is against Ir metal, from the density at the nucleus by a straight line that is fitted to the measured shifts of 7 sites. So few sites make the known error itself unsure, and five of them are complex ions, which we calculated in salts of our own choice."]}, "run_times": {"this_property": ["r²SCAN single point with electric field gradients (8 atoms, 3,528 k-points): 1.9 min on 4 vCPUs (Intel Xeon).", "r²SCAN single point with electric field gradients on a coarser k-mesh as a check (8 atoms, 1,694 k-points): 52 s on 4 vCPUs (Intel Xeon).", "r²SCAN single point (8 atoms, 700 k-points): 30 s on 4 vCPUs (AMD EPYC).", "Together these used 13 vCPU-minutes."]}}